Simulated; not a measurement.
{"material": "Li on GaN(0001)", "family": "contacts to nitride semiconductors", "design": {"semiconductor": "GaN", "face": "(0001)", "contact": "Li"}, "name": "Li on GaN(0001)", "semiconductor": "GaN", "semiconductor_face": "(0001)", "contact": "Li", "contact_structure": "bcc", "contact_space_group": "Im-3m", "spin": "none, so any magnetic order is left out", "terminating_element": null, "segregated_element": null, "method": "Periodic cells of alternating semiconductor and contact, each with two interfaces and its own orientation of the contact, which takes the strain. The learned potential PET-MAD chose each cell's endings and arrangement. Our DFT code then relaxed all but the semiconductor's middle in r²SCAN (PAW, 480 eV). A barrier joins r²SCAN's Fermi level to the bulk's HSE06 band edges through the electrostatic potential in that middle, with spin–orbit coupling in the valence edge. It is the named face's, and the interface energy is the mean of that face's and the opposite one's. The interface energy is against the bulk semiconductor and the strained contact, whose strain energy is the learned potential's, at the chemical potentials given, which are in the middle of any range that is left free, and against the pure element for any added atoms. That with no reservoir has each cell at the potentials that favour it least, of those that the two crystals allow. A relaxation has settled once its forces are under 0.12 eV/Å and the next step promises under 0.03 eV, or once they are under 0.35 eV/Å and two steps have gained under 0.03 eV.", "check_against_measurements": {"summary": "This method failed its comparison with measurements on such contacts. Against published electron barriers of 13 contacts on GaN and AlN, it was 1.16 eV off (root mean square), though studies of n-type and p-type layers differ by more than that among themselves. Within one study, the difference between two contacts was 1.00 eV off, which is worse than the 0.42 eV of predicting none. AlGaN₂, BN, most compounds and interface energies are unchecked. That comparison came before the search was made to favour stoichiometric faces, and a rerun of most of its cases was still worse than predicting none. The calculated gaps of GaN and AlN are 3.15 and 5.61 eV, against a measured 3.43 (Liu et al., MRS Proceedings) and 6.02 (Physical Review B 82, 075208, 2010). So these values are this method's, and aren't known to be a real contact's.", "properties": {}}, "notes": ["on this polar face the barrier is rough, as the potential's slope in the semiconductor's middle is followed in a straight line to the face", "every interface is clean and at 0 K; the search lets the outer 3 to 4 Å of each crystal mix, which for a reactive metal can take up most or all of the contact, as that may be only 11 Å thick", "the search is short and can miss the lowest arrangement, and the barriers have no image lowering or band bending", "the k-mesh is shifted to leave out the zone's centre, so states at a band's very edge aren't sampled; a negative barrier means that the Fermi level lies in the band, and its size is rough", "VASP supplied the band edges' small steps from the k-mesh to the true extrema, and the spin–orbit shift", "in choosing the cells, any more or less N than a stoichiometric face has was priced at whichever end of the semiconductor's range of chemical potentials favours it least", "the search could add or remove outer atoms, so the element that meets the contact needn't be the one that usually ends this face"], "caution": "Some of these results are doubtful; see the notes after them.", "electron_barrier_eV": -0.25, "hole_barrier_eV": 3.41, "hse06_band_gap_eV": 3.15, "interface_energy_J_per_m2": 0.24, "interface_energy_with_no_reservoir_J_per_m2": 0.46, "values_are": "means over the cells", "cells_without_a_result": 0, "barrier_standard_error_eV": 0.27, "barrier_standard_error_is": "from the 0.27 eV by which such a contact's cells usually scatter", "chemical_potentials_against_the_elements_eV": {"Ga": -0.65, "N": -0.65, "Li": 0.0}, "cells": [{"contact_face": "(110)", "contact_strains_percent": [-2.4, -6.2], "area_angstrom2": 70.4, "formula": "Ga70Li55N73", "electron_barrier_eV": -0.25, "hole_barrier_eV": 3.41, "interface_energy_J_per_m2": 0.24, "rough_electron_barrier_at_the_opposite_face_eV": 0.99, "depth_of_the_deepest_atom_whose_bonding_differs_from_the_bulks_angstrom": 5.2, "k_mesh": [6, 2, 1], "largest_force_eV_per_angstrom": 0.112, "relaxation_settled": true, "thickest_mixed_layer_angstrom": 2.9, "contact_atoms": 55, "contact_atoms_over_3.6_angstrom_from_the_semiconductors": 22, "structure_from_the_learned_potential": {"lattice_angstrom": [[0.0, 5.523, 0.0], [-12.754, 0.0, 0.0], [-3.388, 2.97, 37.529]], "species": ["Ga", "Li", "Li", "Li", "Li", "Li", "Li", "Li", "Li", "N", "Li", "Li", "Li", "Li", "Li", "Li", "Li", "Li", "Li", "N", "N", "N", "N", "N", "N", "N", "N", "Ga", "Ga", "Ga", "Ga", "Ga", "Ga", "Ga", "Ga", "N", "N", "N", "N", "N", "N", "N", "N", "Ga", "Ga", "Ga", "Ga", "Ga", "Ga", "Ga", "Ga", "N", "N", "N", "N", "N", "N", "N", "N", "Ga", "Ga", "Ga", "Ga", "Ga", "Ga", "Ga", "Ga", "N", "N", "N", "N", "N", "N", "N", "N", "Ga", "Ga", "Ga", "Ga", "Ga", "Ga", "Ga", "Ga", "N", "N", "N", "N", "N", "N", "N", "N", "Ga", "Ga", "Ga", "Ga", "Ga", "Ga", "Ga", "Ga", "N", "N", "N", "N", "N", "N", "N", "N", "Ga", "Ga", "Ga", "Ga", "Ga", "Ga", "Ga", "Ga", "N", "N", "N", "N", "N", "N", "N", "N", "Ga", "Ga", "Ga", "Ga", "Ga", "Ga", "Ga", "Ga", "Ga", "Ga", "Ga", "Ga", "N", "N", "N", "N", "N", "N", "N", "N", "Ga", "Ga", "Ga", "Ga", "Li", "Li", "Li", "Li", "Ga", "Ga", "Ga", "Ga", "N", "N", "N", "N", "N", "N", "N", "N", "Li", "Li", "Li", "Li", "Li", "Ga", "Li", "Li", "Li", "Li", "Li", "Li", "Li", "Li", "Li", "Li", "Li", "Li", "Li", "Li", "Li", "Li", "Li", "Li", "Li", "Li", "Li", "Li", "Li", "Li", "Li", "Li", "Li", "Li", "Li"], "cartesian_positions_angstrom": [[-2.746, 5.097, -14.964], [-7.329, 1.641, -14.958], [-4.267, 2.014, -14.824], [-1.624, 2.459, -14.788], [-11.475, 3.322, -14.852], [-10.343, 0.666, -14.999], [-5.575, 4.718, -14.85], [-9.1, 4.032, -14.864], [0.088, 5.368, -14.387], [-10.801, 4.743, -13.8], [-9.341, 5.358, -12.764], [-10.25, 3.329, -12.384], [-11.375, 0.568, -12.115], [-12.79, 3.701, -11.918], [-3.188, 3.744, -11.984], [-1.717, 0.863, -11.948], [-4.742, 0.884, -11.896], [-6.386, 3.677, -11.879], [-7.66, 1.137, -11.853], [-1.602, 2.754, -10.808], [-0.027, 5.498, -10.797], [-4.771, 2.766, -10.778], [-11.198, 2.747, -10.792], [-3.192, 0.001, -10.751], [-6.353, 0.015, -10.768], [-9.558, 0.025, -10.824], [-7.919, 2.759, -10.752], [-9.568, 1.861, -10.093], [-0.006, 1.817, -10.061], [-11.141, 4.594, -10.054], [-7.993, 4.603, -10.077], [-1.602, 4.588, -10.025], [-3.179, 1.852, -10.026], [-4.772, 4.602, -10.013], [-6.33, 1.854, -9.967], [-0.001, 1.835, -8.116], [-11.154, 4.605, -8.119], [-9.565, 1.848, -8.134], [-1.592, 4.596, -8.094], [-7.973, 4.609, -8.123], [-3.183, 1.844, -8.092], [-4.781, 4.6, -8.083], [-6.366, 1.843, -8.058], [-9.562, 0.012, -7.472], [-11.157, 2.76, -7.474], [-12.747, -0.001, -7.461], [-7.982, 2.771, -7.465], [-1.584, 2.757, -7.45], [-3.184, 5.524, -7.448], [-6.384, 5.514, -7.447], [-4.77, 2.764, -7.429], [-9.565, 0.003, -5.521], [-11.158, 2.762, -5.523], [-6.379, -0.003, -5.505], [-7.974, 2.764, -5.516], [-3.186, -0.0, -5.506], [-4.779, 2.761, -5.494], [0.003, 0.0, -5.515], [-1.59, 2.76, -5.507], [-11.156, 4.602, -4.871], [0.006, 1.841, -4.868], [-7.975, 4.602, -4.867], [-9.566, 1.842, -4.87], [-4.781, 4.605, -4.862], [-6.38, 1.842, -4.867], [-1.589, 4.602, -4.866], [-3.183, 1.84, -4.861], [-11.16, 4.602, -2.917], [0.0, 1.841, -2.917], [-7.971, 4.602, -2.917], [-9.565, 1.841, -2.917], [-4.783, 4.602, -2.917], [-6.377, 1.841, -2.917], [-1.594, 4.602, -2.917], [-3.188, 1.841, -2.917], [-9.565, 0.0, -2.277], [-11.16, 2.761, -2.277], [-6.377, 0.0, -2.277], [-7.971, 2.761, -2.277], [-3.188, 0.0, -2.277], [-4.783, 2.761, -2.277], [0.0, 0.0, -2.277], [-1.594, 2.761, -2.277], [-9.565, 0.0, -0.32], [-11.16, 2.761, -0.32], [-6.377, 0.0, -0.32], [-7.971, 2.761, -0.32], [-3.188, 0.0, -0.32], [-4.783, 2.761, -0.32], [0.0, 0.0, -0.32], [-1.594, 2.761, -0.32], [-11.16, 4.602, 0.32], [0.0, 1.841, 0.32], [-7.971, 4.602, 0.32], [-9.565, 1.841, 0.32], [-4.783, 4.602, 0.32], [-6.377, 1.841, 0.32], [-1.594, 4.602, 0.32], [-3.188, 1.841, 0.32], [-11.16, 4.602, 2.277], [0.0, 1.841, 2.277], [-7.971, 4.602, 2.277], [-9.565, 1.841, 2.277], [-4.783, 4.602, 2.277], [-6.377, 1.841, 2.277], [-1.594, 4.602, 2.277], [-3.188, 1.841, 2.277], [-9.565, 0.0, 2.917], [-11.16, 2.761, 2.917], [-6.377, 0.0, 2.917], [-7.971, 2.761, 2.917], [-3.188, 0.0, 2.917], [-4.783, 2.761, 2.917], [0.0, 0.0, 2.917], [-1.594, 2.761, 2.917], [-9.563, -0.007, 4.883], [-11.143, 2.776, 4.872], [-6.357, 0.008, 4.845], [-7.999, 2.732, 4.839], [-3.192, 0.023, 4.941], [-4.764, 2.776, 4.918], [-0.022, -0.036, 4.879], [-1.61, 2.749, 4.917], [-11.15, 4.624, 5.495], [0.004, 1.828, 5.567], [-7.96, 4.579, 5.522], [-9.581, 1.812, 5.492], [-4.787, 4.621, 5.537], [-6.383, 1.86, 5.429], [-1.628, 4.576, 5.548], [-3.184, 1.857, 5.628], [-0.093, 0.329, 7.709], [-11.486, 2.716, 7.685], [-6.802, -0.051, 7.618], [-8.108, 3.106, 7.67], [-4.972, 4.672, 7.547], [-3.267, 1.916, 7.692], [-9.681, 1.916, 7.577], [-11.257, 4.675, 7.569], [-1.674, 4.67, 7.616], [-6.584, 1.877, 7.406], [-8.094, 4.676, 8.847], [-12.787, 1.901, 8.872], [-1.715, 2.898, 8.486], [-3.353, 0.018, 8.291], [-5.04, 2.793, 8.167], [-9.805, 0.147, 8.519], [-3.548, 1.893, 9.958], [-5.492, 4.874, 9.96], [-9.686, 2.381, 10.39], [-11.598, 4.651, 10.715], [-6.743, 2.193, 10.83], [-1.844, 4.819, 10.828], [-12.909, 1.977, 10.753], [-8.236, 4.929, 10.745], [-5.222, 2.884, 10.077], [-3.502, 5.55, 10.317], [-1.925, 2.957, 10.558], [-9.975, 5.821, 10.528], [-6.755, 0.405, 11.475], [-8.169, 3.173, 11.62], [-0.494, 0.262, 11.656], [-11.507, 2.751, 11.822], [-3.943, 3.72, 11.217], [-4.855, 0.683, 11.815], [-2.293, 1.534, 11.997], [-6.846, 4.376, 12.707], [-9.869, 3.656, 12.557], [-10.531, 1.05, 12.262], [-12.656, 4.173, 12.8], [-7.91, 1.518, 12.83], [-12.768, 1.363, 13.245], [-9.803, 0.248, 14.942], [-11.215, 2.763, 15.296], [-3.156, 5.445, 14.797], [-4.74, 2.822, 14.764], [-6.252, 5.787, 15.36], [-8.03, 3.181, 15.392], [-1.692, 2.649, 15.385], [-12.829, 5.335, 15.607], [-2.195, 0.637, 17.631], [-0.699, 3.768, 17.87], [-12.068, 1.4, 17.785], [-4.936, 5.699, 17.926], [-3.58, 3.188, 17.675], [-7.83, 5.181, 17.764], [-6.362, 2.676, 17.738], [-10.6, 4.486, 17.674], [-9.264, 2.01, 17.717], [-2.888, 4.7, 20.239], [-1.501, 2.135, 20.012], [-12.752, 5.266, 20.171], [-5.695, 4.078, 20.338], [-4.351, 1.725, 20.475], [-8.392, 3.539, 20.215], [-7.054, 1.13, 20.38], [-11.273, 2.865, 20.221], [-9.896, 0.461, 20.197]]}, "structure_relaxed_in_r2scan": {"lattice_angstrom": [[0.0, 5.523, 0.0], [-12.754, 0.0, 0.0], [-3.375, 3.036, 37.431]], "species": ["Ga", "Li", "Li", "Li", "Li", "Li", "Li", "Li", "Li", "N", "Li", "Li", "Li", "Li", "Li", "Li", "Li", "Li", "Li", "N", "N", "N", "N", "N", "N", "N", "N", "Ga", "Ga", "Ga", "Ga", "Ga", "Ga", "Ga", "Ga", "N", "N", "N", "N", "N", "N", "N", "N", "Ga", "Ga", "Ga", "Ga", "Ga", "Ga", "Ga", "Ga", "N", "N", "N", "N", "N", "N", "N", "N", "Ga", "Ga", "Ga", "Ga", "Ga", "Ga", "Ga", "Ga", "N", "N", "N", "N", "N", "N", "N", "N", "Ga", "Ga", "Ga", "Ga", "Ga", "Ga", "Ga", "Ga", "N", "N", "N", "N", "N", "N", "N", "N", "Ga", "Ga", "Ga", "Ga", "Ga", "Ga", "Ga", "Ga", "N", "N", "N", "N", "N", "N", "N", "N", "Ga", "Ga", "Ga", "Ga", "Ga", "Ga", "Ga", "Ga", "N", "N", "N", "N", "N", "N", "N", "N", "Ga", "Ga", "Ga", "Ga", "Ga", "Ga", "Ga", "Ga", "Ga", "Ga", "Ga", "Ga", "N", "N", "N", "N", "N", "N", "N", "N", "Ga", "Ga", "Ga", "Ga", "Li", "Li", "Li", "Li", "Ga", "Ga", "Ga", "Ga", "N", "N", "N", "N", "N", "N", "N", "N", "Li", "Li", "Li", "Li", "Li", "Ga", "Li", "Li", "Li", "Li", "Li", "Li", "Li", "Li", "Li", "Li", "Li", "Li", "Li", "Li", "Li", "Li", "Li", "Li", "Li", "Li", "Li", "Li", "Li", "Li", "Li", "Li", "Li", "Li", "Li"], "cartesian_positions_angstrom": [[-2.815, 5.158, -14.806], [-7.442, 1.587, -14.954], [-4.433, 1.929, -14.817], [-1.751, 2.508, -14.733], [-11.541, 3.312, -14.848], [-10.409, 0.595, -14.951], [-5.626, 4.664, -14.809], [-9.147, 3.972, -14.885], [0.014, 5.368, -14.418], [-10.907, 4.703, -13.724], [-9.362, 5.29, -12.736], [-10.354, 3.225, -12.469], [-11.434, 0.493, -12.166], [-12.79, 3.728, -11.99], [-3.203, 3.751, -12.051], [-1.764, 0.863, -12.007], [-4.726, 0.873, -11.957], [-6.391, 3.682, -11.929], [-7.612, 1.166, -11.922], [-1.605, 2.755, -10.79], [-0.03, 5.496, -10.777], [-4.774, 2.769, -10.755], [-11.195, 2.746, -10.774], [-3.196, 0.004, -10.735], [-6.354, 0.017, -10.75], [-9.559, 0.025, -10.788], [-7.914, 2.757, -10.732], [-9.562, 1.862, -10.105], [-0.011, 1.819, -10.077], [-11.14, 4.591, -10.069], [-7.988, 4.605, -10.084], [-1.607, 4.587, -10.038], [-3.184, 1.856, -10.034], [-4.777, 4.603, -10.021], [-6.334, 1.853, -9.974], [-0.001, 1.836, -8.109], [-11.154, 4.603, -8.112], [-9.563, 1.848, -8.123], [-1.592, 4.597, -8.086], [-7.97, 4.61, -8.109], [-3.184, 1.844, -8.08], [-4.78, 4.602, -8.071], [-6.364, 1.843, -8.045], [-9.561, 0.011, -7.482], [-11.156, 2.758, -7.484], [-12.747, -0.001, -7.474], [-7.98, 2.77, -7.474], [-1.584, 2.757, -7.459], [-3.183, 5.524, -7.456], [-6.382, 5.515, -7.452], [-4.77, 2.765, -7.435], [-9.564, 0.003, -5.516], [-11.158, 2.762, -5.517], [-6.377, -0.002, -5.496], [-7.973, 2.764, -5.509], [-3.184, 0.001, -5.499], [-4.777, 2.762, -5.486], [0.004, -0.0, -5.511], [-1.588, 2.76, -5.502], [-11.156, 4.602, -4.881], [0.006, 1.841, -4.878], [-7.974, 4.603, -4.876], [-9.566, 1.842, -4.88], [-4.78, 4.606, -4.87], [-6.38, 1.843, -4.876], [-1.588, 4.603, -4.876], [-3.182, 1.841, -4.87], [-11.16, 4.602, -2.917], [0.0, 1.841, -2.917], [-7.971, 4.602, -2.917], [-9.565, 1.841, -2.917], [-4.783, 4.602, -2.917], [-6.377, 1.841, -2.917], [-1.594, 4.602, -2.917], [-3.188, 1.841, -2.917], [-9.565, 0.0, -2.277], [-11.16, 2.761, -2.277], [-6.377, 0.0, -2.277], [-7.971, 2.761, -2.277], [-3.188, 0.0, -2.277], [-4.783, 2.761, -2.277], [0.0, 0.0, -2.277], [-1.594, 2.761, -2.277], [-9.565, 0.0, -0.32], [-11.16, 2.761, -0.32], [-6.377, 0.0, -0.32], [-7.971, 2.761, -0.32], [-3.188, 0.0, -0.32], [-4.783, 2.761, -0.32], [0.0, 0.0, -0.32], [-1.594, 2.761, -0.32], [-11.16, 4.602, 0.32], [0.0, 1.841, 0.32], [-7.971, 4.602, 0.32], [-9.565, 1.841, 0.32], [-4.783, 4.602, 0.32], [-6.377, 1.841, 0.32], [-1.594, 4.602, 0.32], [-3.188, 1.841, 0.32], [-11.16, 4.602, 2.277], [0.0, 1.841, 2.277], [-7.971, 4.602, 2.277], [-9.565, 1.841, 2.277], [-4.783, 4.602, 2.277], [-6.377, 1.841, 2.277], [-1.594, 4.602, 2.277], [-3.188, 1.841, 2.277], [-9.565, 0.0, 2.917], [-11.16, 2.761, 2.917], [-6.377, 0.0, 2.917], [-7.971, 2.761, 2.917], [-3.188, 0.0, 2.917], [-4.783, 2.761, 2.917], [0.0, 0.0, 2.917], [-1.594, 2.761, 2.917], [-9.555, -0.009, 4.884], [-11.131, 2.781, 4.859], [-6.348, 0.017, 4.832], [-7.995, 2.734, 4.839], [-3.188, 0.019, 4.931], [-4.764, 2.773, 4.912], [-0.02, -0.037, 4.881], [-1.606, 2.746, 4.914], [-11.147, 4.625, 5.501], [0.017, 1.833, 5.563], [-7.945, 4.582, 5.525], [-9.578, 1.812, 5.498], [-4.783, 4.62, 5.533], [-6.382, 1.86, 5.44], [-1.631, 4.572, 5.559], [-3.186, 1.852, 5.635], [-0.104, 0.253, 7.787], [-11.49, 2.702, 7.697], [-6.787, -0.069, 7.636], [-8.115, 3.044, 7.748], [-4.967, 4.663, 7.517], [-3.276, 1.905, 7.671], [-9.692, 1.909, 7.55], [-11.268, 4.655, 7.558], [-1.683, 4.652, 7.609], [-6.592, 1.862, 7.414], [-8.108, 4.658, 8.82], [-12.787, 1.861, 8.854], [-1.734, 2.87, 8.527], [-3.364, 0.01, 8.314], [-5.032, 2.794, 8.185], [-9.816, 0.141, 8.552], [-3.574, 1.881, 10.024], [-5.487, 4.895, 10.037], [-9.738, 2.393, 10.446], [-11.58, 4.641, 10.812], [-6.742, 2.165, 10.817], [-1.866, 4.802, 10.857], [-12.892, 1.956, 10.772], [-8.253, 4.909, 10.754], [-5.235, 2.896, 10.062], [-3.507, 5.528, 10.289], [-1.917, 2.94, 10.532], [-9.975, 5.827, 10.502], [-6.743, 0.372, 11.427], [-8.182, 3.138, 11.573], [-0.47, 0.221, 11.609], [-11.462, 2.75, 11.75], [-3.991, 3.701, 11.313], [-4.881, 0.649, 11.986], [-2.277, 1.572, 12.071], [-6.849, 4.332, 12.709], [-9.842, 3.581, 12.671], [-10.482, 1.053, 12.3], [-12.635, 4.107, 12.845], [-7.832, 1.525, 12.89], [-12.786, 1.204, 13.285], [-9.839, 0.286, 14.897], [-11.324, 2.781, 15.372], [-3.154, 5.443, 14.786], [-4.735, 2.817, 14.767], [-6.196, 5.746, 15.326], [-8.091, 3.197, 15.42], [-1.739, 2.66, 15.276], [-12.867, 5.337, 15.687], [-2.234, 0.651, 17.575], [-0.763, 3.738, 17.854], [-12.087, 1.37, 17.83], [-4.891, 5.666, 17.867], [-3.57, 3.202, 17.649], [-7.758, 5.194, 17.723], [-6.324, 2.63, 17.658], [-10.573, 4.486, 17.632], [-9.272, 1.971, 17.658], [-2.899, 4.693, 20.216], [-1.516, 2.106, 19.985], [-12.832, 5.241, 20.135], [-5.706, 4.101, 20.261], [-4.353, 1.732, 20.377], [-8.426, 3.558, 20.092], [-7.077, 1.172, 20.324], [-11.294, 2.908, 20.175], [-9.938, 0.476, 20.148]]}}], "notes_on_the_results": {"notes": ["in cell 1 one or more of the contact's atoms have at least four N neighbours, as in their nitride, which the mixed layer's thickness can miss; the barrier is that of this reacted interface", "at electron barriers under 0.29 eV the Fermi level is inside r²SCAN's own conduction band, whose electrons may hold the barrier up", "in its cell the two crystals have mixed, so the interface isn't abrupt: the barrier there is that of the mixed layer found, and not of the contact's own crystal and face, and the interface energy includes the heat of that reaction, as far as this thin cell and short search let it go", "the search could add or remove atoms at the chemical potentials given, as if from a reservoir, and the interface energy includes what that gained; had the two crystals been their only source, with pure elements left over, the same cells would give 0.46 J/m², or less if those elements reacted in turn"]}, "run_times": ["structure search with the learned potential PET-MAD (198 atoms): 1,097 s on 16 vCPUs (AMD EPYC).", "r²SCAN relaxation in our DFT code (198 atoms): 250 s on 16 vCPUs (AMD EPYC).", "r²SCAN single point in our DFT code (198 atoms): 1,257 s on 16 vCPUs (Intel Xeon)."]}